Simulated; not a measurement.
{"property": "capture of carriers at a defect's level", "host": "SiGe, ordered as zinc blende (the real alloy is random)", "formula": "SiGe", "space_group": "F-43m", "defect": "C on a site of Si next to an interstitial H", "symbol": "C_Si–H_i", "level": "(0/-1)", "series": ["Capture at the levels of C_Si–H_i in SiGe, ordered as zinc blende (the real alloy is random)", "Capture at the (0/-1) level of C_Si in SiGe, ordered as zinc blende (the real alloy is random), alone and with a neighbouring defect", "Capture at the (0/-1) level of H_i in SiGe, ordered as zinc blende (the real alloy is random), alone and with a neighbouring defect"], "method": "Every value is calculated by DFT, and not measured, in our plane-wave PAW DFT code. Each is under its method's name: the screened hybrid HSE06; DD-r²SCAN, which is r²SCAN with a share of 1/ε∞ = 0.081 of unscreened exact exchange; the middle-range hybrid HISS; or plain r²SCAN, whose gap is too narrow. The cell has 216 sites, on r²SCAN's lattice, with a shifted 2×2×2 k-mesh and smooth cutoffs centred on 480 eV (HSE06 and HISS) and 510 eV (DD-r²SCAN and r²SCAN). The defect's runs and the band edges take large frozen cores for Ge. Each charge's start came from a search of many sites, shapes and spins in r²SCAN and HSE06, on an earlier build. HSE06 relaxed those starts. To find two states that a downhill path joins, one charge's structure is then given the other charge and relaxed. Each method relaxed both states at those spins, and followed each along the line through the minima, with closed shells kept unpolarised. Lower electronic states were searched for at both minima's structures, and not at the other points. The points take a looser SCF tolerance than the default, which moved a test's energy by under 0.2 meV. Where the carrier leaves its orbital on the defect, the difference of the two curves is extended as a straight line. Levels have Kumagai and Oba's correction (Phys. Rev. B 89, 195205), and count from that method's own band edges. Cross-sections follow Alkauskas, Yan and Van de Walle (Phys. Rev. B 90, 075202), on each method's anharmonic curves. All take HSE06's electron–phonon coupling with the bands within 26 meV of the edge, uncorrected for the cell's charge, and a point charge's Sommerfeld factor at HSE06's harmonic mean mass. That analysis is by our own code. There is no spin–orbit coupling, dispersion term, vibrational entropy or narrowing of the gap by vibrations.", "lab_check": {"result": "This kind missed most of the marks that were set before it was compared with measurements. Only its levels passed. The figures are HSE06's, mostly for Si, Ge and GaN, and no gate oxide or silicon nitride was checked.", "levels": "Passed in HSE06 and DD-r²SCAN, and missed in the other two. 55 of 57 were found, and missed by 0.13 eV on average (10% of the gap), and by up to 0.67. DD-r²SCAN's missed by 0.13, HISS's by 0.18 and r²SCAN's by 0.28. Differences within a host missed by 0.14 eV, which is 90% of their mean size, though those over 0.2 eV had the right sign in 93% of pairs. The only three in oxides (Ga₂O₃ and ZnO) were all about 0.4 eV too shallow (34 to 71% of their depth). HSE06's gaps of GaN and AlN are 8% too narrow, and the other hybrids' 5 to 16% too wide. Oxides' gaps may be further off.", "relaxation_energies": "Missed. 20 were too large by 0.17 eV on average (53% of the measured mean), as an offset and not a factor, and the other hybrids' were larger still. In GaN about 0.07 eV of that comes from how the measured ones are defined. Changes within a host were good to 28%, and those over 0.1 eV had the right sign in 96% of pairs. Ten phonon energies were 37% too low, largely as they leave out the ions beyond the cell.", "light": "Missed. All 16 energies were too low, by 0.45 eV on average (17%; DD-r²SCAN's missed by 12% and HISS's by 11%) and by up to 1.3 in ZnO, though changes over 0.2 eV within a host all had the right sign. Ten widths in GaN were within 11% on average, but their order was unreliable.", "cross_sections": "Missed badly. 30 of 44 got a value. The 16 that release under three times their relaxation energy were off by a median factor of 10, and by up to 10⁵. The other 14 were off by a median factor of about 6,000, and by up to 10¹⁰ or more, nearly all too low, as were all 7 at attractive centres.", "barriers": "Missed. The cross-sections' own had a value for only 11, which missed by 0.02 eV on average, or as much as their size. Of the 16 classical barriers on the curves, 8 were under 0.1 eV, and the rest were 0.12 to 2.3 eV. So a high barrier or a small cross-section here doesn't show that the real capture is slow."}, "known_error": "A random sample, of 69 levels of 25 defects, was repeated in HSE06 in a cell about twice as large, at one k-point. In gaps over 2 eV the levels moved by 0.3% of the gap on average, the relaxation energies by 1.5% of their mean and the barriers by 5% of theirs. In narrower gaps those were 1.3%, 7% and 27%, the last mostly in a few cases. Cross-sections typically moved under twofold, but at worst by over 10⁵ (in Ge). By the later, fuller set of those repeats, about one in nine distances between the minima, and one in seven Huang–Rhys factors, moved by 10% or more. Searching 26 crossings in all coordinates changed their barriers by about 20% of their mean, and lowered 5 by over 0.1 eV. In a small cell, VASP's HSE06 repeated 172 sums of the two relaxation energies to 0.3% of their mean in the wider gaps, and to 0.5% in the narrower. In one more it ended in another electronic state, and was 55% higher. A barrier that rests on an extended curve is rough. Searching 61 defects again, with three times the random moves, found a lower state at 7 of their 183 stable charges (4%).", "definitions": "Q is the mass-weighted distance along the straight line from the higher charge's minimum (x = 0) to the lower's (x = 1). A charge's relaxation energy is its energy at the other's structure above its own minimum. Its phonon energy is from the cell's curvature along Q about that minimum, and its Huang–Rhys factor counts the phonons in its relaxation. A barrier on the curves is the least classical energy at which the two states meet, with the carrier at its band's edge. Tunnelling or a crossing off the line can make a real activation energy far lower, and a repulsive centre's field adds to it. Marcus's is (released − λ)²/4λ, for the mean relaxation energy λ, where the two are within twofold. A capture is inverted if it releases more than the final charge's relaxation energy. Light's energies are vertical ones, between the level and that band's edge. They're given where they lie in the gap and both charges keep the carrier on the defect, and don't show that it glows. A width is at half height, for a Gaussian. It takes one vibration along the line for all those in the cell, and so is narrower than they would give wherever soft and stiff ones both take part. A cross-section is for direct capture by many phonons alone, into one final structure, and is the coefficient over √(3kT/m), with the density-of-states mass. It leaves out capture through excited or hydrogen-like states, other vibrations, Auger capture and light, so a real one can be far larger. The carrier is taken to be in its band, though many oxides trap holes by themselves. A host's atom between the sites, with an empty site beside it, has sometimes just swung aside by about 1 Å, with its bonds whole. A small v is a vacancy.", "notes_with_values_in_HSE06_unless_they_name_another_method": ["Some of these results are doubtful; see the notes after them."], "band_gap_eV": {"HSE06": 1.09, "DD-r²SCAN": 1.1, "HISS": 1.35, "r²SCAN": 0.77}, "level_above_valence_band_eV": {"HSE06": 0.91, "DD-r²SCAN": 0.88, "HISS": 1.15, "r²SCAN": 0.67}, "distance_between_the_minima_u½Å": {"HSE06": 2.81, "DD-r²SCAN": 2.63, "HISS": 2.64, "r²SCAN": 2.5}, "longest_move_of_an_atom_Å": {"HSE06": 0.26, "DD-r²SCAN": 0.24, "HISS": 0.24, "r²SCAN": 0.23}, "states": [{"charge": 0, "net_spin_μB": 1, "structure_in_HSE06": "One H lies between the sites, with 1 C at 1.10 Å and 4 Ge at 2.16 to 2.52 Å. One C lies 0.44 Å from a 4-fold site of Si, with 1 H at 1.10 Å and 3 Ge at 2.05 Å. Those two atoms are 1.10 Å apart.", "relaxation_energy_eV": {"HSE06": 0.22, "DD-r²SCAN": 0.21, "HISS": 0.23, "r²SCAN": 0.18}, "phonon_energy_meV": {"HSE06": 15, "DD-r²SCAN": 15, "HISS": 16, "r²SCAN": 15}, "Huang_Rhys_factor": {"HSE06": 15.0, "DD-r²SCAN": 13.0, "HISS": 14.0, "r²SCAN": 12.0}}, {"charge": -1, "net_spin_μB": 0, "structure_in_HSE06": "One H lies between the sites, with 1 C at 1.10 Å and 4 Ge at 2.05 to 2.46 Å. One C lies 0.59 Å from a 4-fold site of Si, with 1 H at 1.10 Å and 3 Ge at 2.03 Å. Those two atoms are 1.10 Å apart.", "relaxation_energy_eV": {"HSE06": 0.15, "DD-r²SCAN": 0.14, "HISS": 0.16, "r²SCAN": 0.12}, "phonon_energy_meV": {"HSE06": 14, "DD-r²SCAN": 14, "HISS": 15, "r²SCAN": 14}, "Huang_Rhys_factor": {"HSE06": 11.0, "DD-r²SCAN": 10.0, "HISS": 11.0, "r²SCAN": 8.7}}], "electron_capture": {"reaction": "C_Si–H_i(0) + e⁻ → C_Si–H_i(-1)", "centre": "neutral", "energy_released_eV": {"HSE06": 0.18, "DD-r²SCAN": 0.22, "HISS": 0.2, "r²SCAN": 0.1}, "barrier_on_the_curves_eV": {"HSE06": 0.0, "DD-r²SCAN": 0.02, "HISS": 0.0, "r²SCAN": 0.0}, "Marcus's_barrier_eV": {"HSE06": 0.0, "DD-r²SCAN": 0.0, "HISS": 0.0, "r²SCAN": 0.0}, "emitted_light_eV": {"DD-r²SCAN": 0.07}, "absorbed_light_that_frees_the_carrier_eV": {"HSE06": 0.41, "DD-r²SCAN": 0.42, "HISS": 0.44, "r²SCAN": 0.28}, "direct_multiphonon_cross_section_at_300_K_cm²": {"HSE06": 5.6e-14, "DD-r²SCAN": 4.1e-14, "HISS": 4.5e-14, "r²SCAN": 3e-14}, "its_range_among_the_hybrids_in_decades": 0.1, "in_HSE06": {"coupling_eV_per_u½Å": 0.021, "coupling_taken_at": "C_Si–H_i(-1)", "Sommerfeld_factor_at_300_K": 1.0, "coefficient_at_300_K_cm³_per_s": 1.1e-06, "cross_section_cm²": {"150 K": 9.1e-14, "450 K": 3.9e-14}, "its_activation_energy_near_300_K_eV": -0.02}}, "hole_capture": {"reaction": "C_Si–H_i(-1) + h⁺ → C_Si–H_i(0)", "centre": "attractive", "energy_released_eV": {"HSE06": 0.91, "DD-r²SCAN": 0.88, "HISS": 1.15, "r²SCAN": 0.67}, "barrier_rests_on_an_extended_curve_in": "HSE06, DD-r²SCAN, HISS and r²SCAN", "barrier_on_the_curves_eV": {"HSE06": 0.46, "DD-r²SCAN": 0.47, "HISS": 0.78, "r²SCAN": 0.29}, "Marcus's_barrier_eV": {"HSE06": 0.69, "DD-r²SCAN": 0.71, "HISS": 1.14, "r²SCAN": 0.46}, "emitted_light_eV": {"HSE06": 0.69, "DD-r²SCAN": 0.67, "HISS": 0.92, "r²SCAN": 0.49}, "its_width_at_0_K_eV": {"HSE06": 0.15, "DD-r²SCAN": 0.14, "HISS": 0.16, "r²SCAN": 0.13}, "absorbed_light_that_frees_the_carrier_eV": {"HSE06": 1.06, "DD-r²SCAN": 1.02, "HISS": 1.31}, "doubts_on_the_cross_section": "In HSE06 the capture releases over three times its relaxation energy, where one vibration gives far too little, and other routes usually take over. An attractive centre often captures much faster through its hydrogen-like states.", "direct_multiphonon_cross_section_at_300_K_cm²": {"HSE06": 1.7e-20, "DD-r²SCAN": 1.2e-20, "HISS": 2.3e-24, "r²SCAN": 3.7e-18}, "its_range_among_the_hybrids_in_decades": 3.9, "in_HSE06": {"coupling_eV_per_u½Å": 0.0067, "coupling_taken_at": "C_Si–H_i(0)", "Sommerfeld_factor_at_300_K": 5.4, "coefficient_at_300_K_cm³_per_s": 3e-13, "cross_section_cm²": {"150 K": 7.7e-24, "450 K": 7.7e-19}, "its_activation_energy_near_300_K_eV": 0.27}}, "agreement_between_methods": {"the_level_lies": {"in the gap's upper half": "HSE06, DD-r²SCAN, HISS and r²SCAN"}, "the_lower_barrier_on_the_curves_is": {"the electron's": "HSE06, DD-r²SCAN, HISS and r²SCAN"}, "the_electron's_capture_is": {"inverted": "HSE06, DD-r²SCAN and HISS", "not inverted": "r²SCAN"}, "the_hole's_capture_is": {"inverted": "HSE06, DD-r²SCAN, HISS and r²SCAN"}, "range_of_λ_among_the_hybrids_as_percent_of_its_mean": 12}, "atoms_in_HSE06": {"orbital_that_takes_the_carrier": "By Löwdin's projections at x = 0.5 and one k-point, which can make like atoms differ, it has 51% on Ge4 (mostly p) and 7% on C1 (mostly p), and 8% on the half of the atoms that is furthest from the defect.", "bonds_and_near_distances_that_change_most_Å_from_0_to_-1": ["Si2–Ge5 2.389 → 2.370", "Si1–Ge6 2.389 → 2.370", "Si3–Ge7 2.389 → 2.370", "Ge3–C1 2.046 → 2.029", "Ge2–C1 2.046 → 2.029", "Ge1–C1 2.046 → 2.029"], "columns": "atom | place at x = 0, in Å from the defect's middle | move to x = 1, in Å | moments at x = 0 and 1, in μB", "nearest_atoms": ["C1 | 0.32 0.32 0.32 | 0.09 0.09 0.09 | 0.07 0.00", "H1 | -0.32 -0.32 -0.32 | 0.09 0.09 0.09 | 0.04 0.00", "Ge1 | 1.38 1.38 -1.07 | 0.03 0.03 0.03 | 0.01 0.00", "Ge2 | -1.07 1.38 1.38 | 0.03 0.03 0.03 | 0.01 0.00", "Ge3 | 1.38 -1.07 1.38 | 0.03 0.03 0.03 | 0.01 0.00", "Ge4 | -1.57 -1.57 -1.57 | 0.15 0.15 0.15 | 0.44 0.00", "Si1 | -2.77 -2.77 0.05 | 0.02 0.02 -0.08 | 0.04 0.00", "Si2 | -2.77 0.05 -2.77 | 0.02 -0.08 0.02 | 0.04 0.00", "Si3 | 0.05 -2.77 -2.77 | -0.08 0.02 0.02 | 0.04 0.00", "Ge5 | -4.15 -1.34 -4.15 | -0.01 0.00 -0.01 | 0.03 0.00", "Ge6 | -4.15 -4.15 -1.34 | -0.01 -0.01 0.00 | 0.03 0.00", "Ge7 | -1.34 -4.15 -4.15 | 0.00 -0.01 -0.01 | 0.03 0.00"]}, "curves_in_HSE06": {"columns": "x | Q in u½Å | the cell's energy in eV above its own minimum, of C_Si–H_i(0) | of C_Si–H_i(-1). Brackets mark a point that the curve leaves out, as one charge's electrons are changing their state there or before it, and a dash one that wasn't obtained.", "points": ["-3.48 | -9.80 | 2.616 | –", "-2.71 | -7.63 | 1.473 | (1.474)", "-1.79 | -5.02 | 0.596 | (0.817)", "-0.81 | -2.27 | 0.126 | 0.405", "0.00 | 0.00 | 0.000 | 0.152", "0.25 | 0.70 | 0.013 | 0.090", "0.50 | 1.41 | 0.054 | 0.042", "0.75 | 2.11 | 0.124 | 0.011", "1.00 | 2.81 | 0.222 | 0.000", "1.90 | 5.33 | 0.824 | 0.171", "2.64 | 7.44 | (1.578) | 0.627", "3.39 | 9.54 | – | 1.412", "4.18 | 11.75 | – | 2.595"]}, "host_crystal": {"primitive_cell_Å": ["2.7734 -2.7734 0.0000", "-2.7734 0.0000 -2.7734", "2.7734 2.7734 0.0000"], "supercell_matrix": [[3, 6, 3], [3, 0, 3], [3, 0, -3]], "nearest_image_Å": 16.6, "means_over_directions_in_HSE06": {"optical_permittivity": 12.37, "static_permittivity": 12.4}, "masses_of_one_band_and_valley_in_HSE06": {"electron": {"density_of_states": 0.33, "harmonic_mean": 0.26}, "hole": {"density_of_states": 0.46, "harmonic_mean": 0.16}}}, "notes_on_the_results": {"notes_with_values_in_HSE06_unless_they_name_another_method": ["This C_Si–H_i(-1) lies 0.05 eV above the lowest that was found at that charge. The level between the two charges' lowest states is at 0.86 eV from the valence band's edge.", "The search for starts, in HSE06 or r²SCAN, met a state well under its own lowest C_Si–H_i(-1), at this charge or another, in which the host had rearranged further or another defect had formed. That state wasn't taken as a start.", "When the lowest C_Si–H_i(-1) was given a hole, it relaxed to a state 0.40 eV above the lowest C_Si–H_i(0)."]}, "run_times": ["HSE06 relaxation and search for lower electronic states in our DFT code, 4 runs (217 atoms): 43 to 62 s each on one H100.", "HSE06 in our DFT code: both charges' relaxations, the points of both curves, and the searches for lower electronic states (217 atoms): 521 s on one H100.", "HSE06 relaxation of the perfect supercell, and band edges in the primitive cell, in our DFT code (216 atoms): 21 s on one H200.", "HSE06 electron–phonon couplings with the band edges in our DFT code (217 atoms): 621 s on one H100.", "DD-r²SCAN in our DFT code: both charges' relaxations, the points of both curves, and the searches for lower electronic states (217 atoms): 737 s on one H100.", "DD-r²SCAN relaxation of the perfect supercell, and band edges in the primitive cell, in our DFT code (216 atoms): 23 s on one H200.", "HISS in our DFT code: both charges' relaxations, the points of both curves, and the searches for lower electronic states (217 atoms): 578 s on one H100.", "HISS relaxation of the perfect supercell, and band edges in the primitive cell, in our DFT code (216 atoms): 36 s on one H200.", "r²SCAN in our DFT code: both charges' relaxations, the points of both curves, and the searches for lower electronic states (217 atoms): 3,412 s on 32 vCPUs (Intel Xeon).", "r²SCAN relaxation of the perfect supercell, and band edges in the primitive cell, in our DFT code (216 atoms): 63 s on 32 vCPUs (AMD EPYC)."]}